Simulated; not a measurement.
{"material": "amorphous SiO₂/largely crystalline HfO₂ with an oxide layer of 50% Ca and 50% Po", "family": "dipole layers between amorphous silica and largely crystalline hafnia", "design": {"dopant": "Ca", "codopant": "Po", "share": 50}, "added_cations_1e14_per_cm2": {"Ca": 3.63, "Po": 3.63}, "method": "Learned potentials made this structure. NEP89 quenched the two films, and PET-MAD relaxed them, and then, with every mass set to 25 u, melted the middle of the stack at 5000 K, held it at 3200 K for 4.5 ps, cooled it to 1400 K in 9 ps and then to 100 K, and relaxed it. r²SCAN at 500 eV (PAW, Γ point, dipole correction) then relaxed it for up to 12 steps, towards 0.12 eV/Å. Atoms tagged 0 stayed where the potentials put them, and those tagged 2 moved as one body. The undoped stacks' and crystalline oxides' values were calculated beforehand in the DFT code, with the same PAW files. A threshold shift is the vacuum step of a blank, which is the same stack with a layer of HfO₂, less this stack's.", "check_against_measurements": "This method missed its check: for six elements, differences between mean shifts were 0.32 V off, where 0.25 was allowed and predicting no change gives 0.44. That supports a large change's direction, and not its size. The other quantities are unchecked. No measured shift was compared for Ca. No measured shift was compared for Po.", "limits": "There is no silicon channel, gate metal or fixed charge, and the layer was put at the interface by hand. The potentials have no explicit long-range electrostatics. PET-MAD's energies favour large dipoles more than r²SCAN's do, so it probably exaggerates differences between layers. The slab's free faces can set its gap. The melt's height is fixed by an assumed volume for each oxide, which the added thickness mostly repeats.", "note": "This is one small glass. Its step scatters from glass to glass by 0.6 to 1.2 V, depending on the layer, so only the mean of many is a prediction. A state's shares are as the DFT code divides it among the atoms, and another division would give other shares.", "zero_of_the_shifts": "The blank only adds HfO₂ to HfO₂, which should shift nothing, yet its vacuum step lies 0.26 ± 0.05 V from that of the stack with no layer, for an unknown cause. So the zero of these shifts is unsure by about that much, and those from the blank were mostly more negative than the measured ones.", "threshold_shift_of_all_cells_V": {"mean": -0.968, "standard_error": 0.074, "cells": 127, "mean_from_the_stack_with_no_layer": -0.707}, "r2SCAN": {"vacuum_step_hafnia_less_silica_eV": -0.653, "slab_gap_eV": 2.994, "highest_filled_state_shares": {"O": 0.93, "Si": 0.0, "Hf": 0.07, "Po": 0.0, "Ca": 0.0}, "lowest_empty_state_shares": {"O": 0.46, "Si": 0.01, "Hf": 0.04, "Po": 0.49, "Ca": 0.0}, "threshold_shift_V": -0.374, "largest_force_left_eV_per_angstrom": 0.054, "dopants": {"Ca": {"effective_coordination_number": 4.31, "oxygen_bond_angstrom": 2.304, "share_of_its_oxygens_on_Si": 0.47, "share_of_its_oxygens_on_Hf": 0.47}, "Po": {"effective_coordination_number": 3.7, "oxygen_bond_angstrom": 2.077, "share_of_its_oxygens_on_Si": 0.44, "share_of_its_oxygens_on_Hf": 0.56}}, "Si_O_Si_bridges": 41, "oxygens_on_one_Si": 14, "O_O_bonds": 0}, "structure_from_the_learned_potentials": {"cell_angstrom": [10.5, 10.5, 29.0], "elements": "O Si O Si O O O O O O Si O Si O O O O Si O Si O O O Si O O Si O O O O Si Si Si O O Si O Si O O O O O O O Si Si Si O Si O Si Si O Si O O O O Si O Si Si O O O O O O Si O O Hf O O O O O O O Hf O O Hf O O Hf Hf Hf Hf O O O O O Hf O O O O O Hf O Hf Hf Hf O Hf O Hf Hf O O O Hf O Hf Hf O O O O Hf O O O O O O Hf O O Hf O O Hf O O Hf Hf O O O O Po Po O Po O O Ca Po O Ca O O Ca O O O O Ca O", "tags": "10001100010110110101101110011001111100011100111000100111100001000000010011211212221112221112221121211221212112211211211221221222211222112112221111111111111111111111", "positions_angstrom": [[1.575, 3.286, 10.091], [8.499, 0.38, 6.399], [6.005, 5.307, 7.992], [9.253, 5.872, 6.934], [6.443, 2.617, 11.892], [6.981, 4.092, 9.859], [2.183, 1.842, 8.18], [8.112, 10.235, 7.842], [0.698, 2.908, 6.26], [6.414, 8.998, 9.295], [9.8, 2.844, 7.107], [2.752, 5.674, 10.491], [1.023, 1.974, 9.289], [5.594, 0.103, 7.373], [8.669, 4.341, 11.73], [9.003, 0.077, 11.277], [1.512, 9.627, 7.849], [5.996, 1.159, 11.248], [10.091, 1.973, 8.443], [9.541, 7.258, 9.714], [2.807, 9.709, 13.566], [7.318, 10.379, 5.387], [6.526, 1.074, 9.713], [2.954, 4.076, 10.591], [5.469, 3.72, 15.775], [7.854, 5.862, 6.102], [1.434, 7.113, 6.085], [0.306, 3.72, 17.853], [2.751, 8.227, 9.817], [1.994, 0.681, 5.82], [9.397, 4.352, 7.473], [1.636, 8.649, 13.168], [10.429, 9.989, 10.836], [4.49, 6.961, 16.104], [0.714, 8.193, 14.44], [8.905, 1.473, 13.5], [5.011, 2.874, 6.184], [5.503, 6.865, 5.884], [4.252, 7.87, 5.892], [8.27, 6.957, 10.806], [4.658, 7.337, 11.427], [0.877, 0.682, 10.256], [9.069, 6.907, 8.198], [4.816, 9.271, 5.176], [10.162, 8.738, 9.817], [3.209, 3.533, 12.083], [7.056, 4.064, 11.496], [2.5, 8.381, 8.24], [2.096, 2.129, 6.576], [8.59, 2.023, 6.377], [3.128, 7.16, 11.041], [5.71, 4.23, 5.603], [5.738, 3.947, 8.868], [9.285, 5.866, 11.674], [6.229, 5.188, 12.246], [8.267, 0.182, 12.73], [5.651, 6.307, 17.117], [1.685, 7.072, 7.705], [0.053, 6.23, 5.966], [9.991, 10.393, 6.093], [1.025, 9.971, 6.319], [0.512, 2.117, 15.467], [6.66, 10.376, 8.555], [6.28, 5.552, 6.391], [3.852, 8.416, 7.359], [5.303, 1.534, 5.302], [3.381, 3.003, 6.15], [5.571, 2.79, 7.729], [1.128, 8.597, 5.49], [7.539, 6.272, 14.839], [5.718, 0.02, 5.75], [2.946, 6.941, 5.399], [1.307, 4.693, 20.273], [9.368, 6.643, 18.889], [6.462, 9.271, 22.004], [2.997, 1.807, 17.039], [1.491, 2.101, 19.542], [6.459, 4.025, 22.005], [3.054, 6.675, 16.818], [8.212, 3.698, 23.816], [8.211, 8.95, 23.817], [4.709, 5.139, 22.299], [4.332, 3.886, 9.675], [0.434, 10.36, 17.123], [9.95, 3.226, 19.771], [9.96, 9.273, 22.001], [1.218, 1.256, 23.764], [8.21, 10.388, 22.291], [2.895, 3.409, 19.95], [9.097, 10.111, 18.266], [9.467, 6.734, 15.148], [9.963, 1.298, 21.81], [4.712, 1.256, 23.763], [2.958, 4.026, 22.006], [9.344, 8.448, 16.219], [0.835, 6.5, 18.318], [4.712, 10.386, 22.292], [5.079, 10.418, 20.185], [1.208, 3.696, 23.824], [9.646, 6.331, 13.126], [4.394, 0.893, 11.274], [6.461, 6.549, 21.814], [2.96, 7.802, 23.395], [8.901, 5.022, 19.956], [2.96, 2.55, 23.391], [4.625, 2.878, 17.365], [9.961, 2.552, 23.392], [4.686, 2.554, 19.476], [1.527, 5.236, 17.069], [1.206, 8.95, 23.818], [1.21, 5.137, 22.298], [1.05, 1.772, 17.503], [6.444, 4.16, 18.165], [2.963, 1.303, 21.804], [8.036, 2.675, 20.096], [5.934, 5.871, 19.118], [4.706, 3.696, 23.819], [7.072, 4.9, 16.292], [6.287, 8.897, 19.726], [9.964, 4.021, 22.005], [8.203, 1.26, 23.761], [7.426, 7.18, 19.45], [1.217, 6.509, 23.768], [1.209, 10.389, 22.29], [7.839, 10.4, 20.034], [2.965, 6.552, 21.811], [2.959, 9.277, 22.009], [9.96, 6.548, 21.814], [8.212, 6.508, 23.769], [8.338, 3.518, 15.491], [6.48, 1.614, 19.735], [6.459, 1.299, 21.805], [4.712, 8.946, 23.817], [6.461, 7.8, 23.396], [9.75, 1.453, 18.664], [2.172, 7.394, 12.328], [9.961, 7.805, 23.393], [8.383, 0.344, 16.313], [5.028, 8.507, 15.833], [6.458, 2.551, 23.389], [8.212, 5.138, 22.296], [4.711, 6.506, 23.773], [4.571, 6.209, 14.674], [4.446, 5.118, 20.228], [0.644, 9.504, 12.183], [6.322, 10.282, 16.181], [10.062, 10.029, 15.169], [6.984, 9.345, 17.849], [3.003, 1.212, 12.772], [8.421, 9.421, 13.749], [6.689, 0.156, 12.328], [6.155, 7.032, 9.834], [9.875, 3.272, 14.3], [9.792, 8.573, 19.195], [5.998, 7.244, 13.34], [3.105, 4.24, 18.052], [8.753, 5.979, 17.092], [2.761, 6.876, 19.544], [10.42, 6.097, 10.484], [6.009, 1.3, 17.61], [4.824, 7.636, 19.324], [0.365, 5.222, 15.402], [4.712, 4.103, 13.695], [4.247, 1.811, 14.121]]}, "structure_after_r2SCAN": {"cell_angstrom": [10.5, 10.5, 29.0], "elements": "O Si O Si O O O O O O Si O Si O O O O Si O Si O O O Si O O Si O O O O Si Si Si O O Si O Si O O O O O O O Si Si Si O Si O Si Si O Si O O O O Si O Si Si O O O O O O Si O O Hf O O O O O O O Hf O O Hf O O Hf Hf Hf Hf O O O O O Hf O O O O O Hf O Hf Hf Hf O Hf O Hf Hf O O O Hf O Hf Hf O O O O Hf O O O O O O Hf O O Hf O O Hf O O Hf Hf O O O O Po Po O Po O O Ca Po O Ca O O Ca O O O O Ca O", "tags": "10001100010110110101101110011001111100011100111000100111100001000000010011211212221112221112221121211221212112211211211221221222211222112112221111111111111111111111", "positions_angstrom": [[1.583, 3.29, 10.088], [8.499, 0.38, 6.399], [6.005, 5.307, 7.992], [9.253, 5.872, 6.934], [6.49, 2.624, 11.87], [7.03, 4.042, 9.796], [2.183, 1.842, 8.18], [8.112, 10.235, 7.842], [0.698, 2.908, 6.26], [6.418, 8.987, 9.273], [9.8, 2.844, 7.107], [2.789, 5.668, 10.486], [1.026, 1.976, 9.287], [5.594, 0.103, 7.373], [8.771, 4.264, 11.633], [9.049, -0.027, 11.227], [1.512, 9.627, 7.849], [6.063, 1.142, 11.264], [10.091, 1.973, 8.443], [9.629, 7.223, 9.694], [2.88, 9.721, 13.574], [7.318, 10.379, 5.387], [6.559, 1.061, 9.718], [2.969, 4.07, 10.594], [5.617, 3.733, 15.642], [7.854, 5.862, 6.102], [1.434, 7.113, 6.085], [0.54, 3.737, 17.775], [2.778, 8.222, 9.809], [1.994, 0.681, 5.82], [9.397, 4.352, 7.473], [1.74, 8.642, 13.145], [10.503, 9.948, 10.811], [4.655, 7.012, 15.908], [0.812, 8.155, 14.388], [9.113, 1.436, 13.421], [5.011, 2.874, 6.184], [5.503, 6.865, 5.884], [4.252, 7.87, 5.892], [8.4, 6.936, 10.829], [4.752, 7.325, 11.347], [0.906, 0.678, 10.243], [9.069, 6.907, 8.198], [4.816, 9.271, 5.176], [10.281, 8.684, 9.798], [3.224, 3.504, 12.075], [7.153, 4.037, 11.427], [2.5, 8.381, 8.24], [2.096, 2.129, 6.576], [8.59, 2.023, 6.377], [3.213, 7.152, 11.006], [5.71, 4.23, 5.603], [5.738, 3.947, 8.868], [9.417, 5.775, 11.609], [6.364, 5.209, 12.139], [8.391, 0.158, 12.712], [5.808, 6.35, 16.915], [1.685, 7.072, 7.705], [0.053, 6.23, 5.966], [9.991, 10.393, 6.093], [1.025, 9.971, 6.319], [0.676, 2.098, 15.415], [6.66, 10.376, 8.555], [6.28, 5.552, 6.391], [3.852, 8.416, 7.359], [5.303, 1.534, 5.302], [3.381, 3.003, 6.15], [5.571, 2.79, 7.729], [1.128, 8.597, 5.49], [7.736, 6.284, 14.684], [5.718, 0.02, 5.75], [2.946, 6.941, 5.399], [1.62, 4.877, 20.186], [9.538, 6.667, 18.72], [6.732, 9.435, 21.938], [3.204, 1.806, 16.978], [1.736, 2.221, 19.504], [6.729, 4.188, 21.939], [3.218, 6.719, 16.605], [8.482, 3.862, 23.75], [8.482, 9.113, 23.751], [4.98, 5.302, 22.233], [4.353, 3.88, 9.689], [0.636, 10.362, 17.042], [10.191, 3.272, 19.73], [10.23, 9.436, 21.934], [1.488, 1.42, 23.698], [8.48, 10.551, 22.224], [3.155, 3.529, 19.906], [9.309, 10.14, 18.219], [9.653, 6.731, 15.063], [10.234, 1.461, 21.743], [4.982, 1.42, 23.697], [3.228, 4.189, 21.94], [9.476, 8.434, 16.184], [1.01, 6.559, 18.143], [4.982, 10.55, 22.225], [5.339, 10.497, 20.114], [1.479, 3.86, 23.758], [9.882, 6.159, 13.052], [4.464, 0.859, 11.314], [6.731, 6.712, 21.748], [3.23, 7.966, 23.329], [9.219, 5.107, 19.866], [3.23, 2.713, 23.325], [4.809, 2.905, 17.27], [10.231, 2.715, 23.326], [4.919, 2.637, 19.385], [1.744, 5.26, 16.975], [1.476, 9.113, 23.752], [1.481, 5.3, 22.232], [1.263, 1.788, 17.466], [6.632, 4.221, 18.012], [3.233, 1.466, 21.737], [8.278, 2.752, 19.961], [6.05, 5.945, 18.906], [4.976, 3.86, 23.753], [7.23, 4.902, 16.134], [6.508, 8.919, 19.727], [10.234, 4.185, 21.939], [8.474, 1.423, 23.695], [7.583, 7.155, 19.286], [1.487, 6.672, 23.701], [1.48, 10.552, 22.224], [8.06, 10.476, 19.942], [3.235, 6.716, 21.745], [3.229, 9.44, 21.943], [10.23, 6.712, 21.748], [8.483, 6.672, 23.703], [8.485, 3.494, 15.353], [6.703, 1.689, 19.655], [6.729, 1.462, 21.739], [4.982, 9.11, 23.751], [6.732, 7.964, 23.33], [10.031, 1.449, 18.652], [2.296, 7.397, 12.313], [10.231, 7.968, 23.327], [8.569, 0.379, 16.256], [5.237, 8.546, 15.644], [6.729, 2.715, 23.323], [8.483, 5.302, 22.23], [4.981, 6.669, 23.707], [4.746, 6.242, 14.488], [4.675, 5.221, 20.148], [0.744, 9.496, 12.158], [6.53, 10.288, 16.154], [10.203, 10.025, 15.156], [7.174, 9.357, 17.809], [3.095, 1.208, 12.799], [8.536, 9.395, 13.727], [6.795, 0.177, 12.35], [6.278, 7.006, 9.812], [10.075, 3.274, 14.257], [9.962, 8.584, 19.122], [6.194, 7.314, 13.251], [3.347, 4.307, 17.952], [8.931, 5.938, 16.933], [2.906, 6.983, 19.494], [10.5, 6.009, 10.37], [6.199, 1.332, 17.518], [5.008, 7.743, 19.21], [0.551, 5.171, 15.304], [4.834, 4.123, 13.581], [4.358, 1.81, 14.097]]}, "run_times": ["melt and quench of 2 cells with the learned potential PET-MAD, 64 runs (164 atoms): 1,978 to 8,835 s each on 4 vCPUs (AMD EPYC, Intel Xeon).", "r²SCAN relaxation, 127 runs (164 atoms): 495 to 2,556 s each on 16 vCPUs (AMD EPYC, Intel Xeon).", "HSE06 single point, 4 runs (164 atoms): 1,406 to 2,789 s each on 16 vCPUs (Intel Xeon)."]}